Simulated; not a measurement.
{"formula": "Li5NbO5", "space_group": "C2/c", "property": "infrared spectrum", "method": {"name": "r²SCAN, from the harmonic vibrations at Γ and the Born charges", "program": "dft", "known_error": "In our tests of r²SCAN on 200 measured infrared and Raman lines of 41 crystals, half of the frequencies were within 1.6% and nine in ten within 7%, soft ones worst, but no intensity was compared with a measurement."}, "notes": ["By symmetry, the optical modes are 15Ag + 18Bg, seen in Raman spectra alone; and 14Au + 16Bu, seen in infrared spectra alone.", "Only a few kinds of bond are examined in naming a mode's motion, so it may also stretch others.", "The lines are at their harmonic, transverse frequencies. Stability away from Γ wasn't calculated. Intensities are areas, averaged over directions and for a mole of the formula as it's written. A relative one has the largest as 100, and is null where symmetry forbids the line. Brackets give the direction of the field that is absorbed. Only the main shares of the kinetic energy are given.", "The remaining notes are on the crystal's structure and ground state.", "In a wide-gap oxide of Ti, V, Nb, Ta, Mo or W, the gap in r²SCAN is typically 0 to 15% below the measured edge of absorption, by our tests."], "caution": "The crystal's structure or ground state is in some doubt; see the notes after the results.", "structure": {"cell": {"a": 5.66, "b": 9.209, "c": 8.948, "beta": 104.25}, "sites": [["Li", "4e", 0, 0.1694, 0.25], ["Li", "8f", 0.1243, 0.3253, 0.0598], ["Li", "8f", 0.1583, 0.1138, 0.5422], ["Nb", "4e", 0, 0.5872, 0.25], ["O", "4e", 0, 0.3852, 0.25], ["O", "8f", 0.1584, 0.3306, 0.6064], ["O", "8f", 0.1863, 0.1123, 0.0878]], "relaxed_in": "r²SCAN", "starting_structure": "a calculated one from the Alexandria database"}, "values": {"infrared_active_lines": 30, "strongest_line_cm-1": 661, "its_intensity_km_per_mol": 933, "total_intensity_km_per_mol": 7297, "highest_polar_longitudinal_frequency_cm-1": 845, "lines": [{"frequency_cm-1": 82, "symmetry": "Bg", "relative_intensity": null, "raman_active": true, "kinetic_energy": "O 63%, Nb 30%"}, {"frequency_cm-1": 141, "symmetry": "Bu (⊥ b)", "relative_intensity": 6, "raman_active": false, "kinetic_energy": "O 83%, Li 17%", "motion": "turns NbO₅ groups"}, {"frequency_cm-1": 149, "symmetry": "Ag", "relative_intensity": null, "raman_active": true, "kinetic_energy": "Nb 61%, O 36%", "motion": "shifts NbO₅ groups"}, {"frequency_cm-1": 158, "symmetry": "Bg", "relative_intensity": null, "raman_active": true, "kinetic_energy": "O 52%, Nb 41%"}, {"frequency_cm-1": 161, "symmetry": "Au (∥ b)", "relative_intensity": 0, "raman_active": false, "kinetic_energy": "O 64%, Li 36%"}, {"frequency_cm-1": 173, "symmetry": "Bg", "relative_intensity": null, "raman_active": true, "kinetic_energy": "Nb 64%, O 31%", "motion": "shifts NbO₅ groups"}, {"frequency_cm-1": 200, "symmetry": "Bu (⊥ b)", "relative_intensity": 3, "raman_active": false, "kinetic_energy": "O 62%, Li 38%"}, {"frequency_cm-1": 221, "symmetry": "Ag", "relative_intensity": null, "raman_active": true, "kinetic_energy": "O 72%, Li 28%", "motion": "turns NbO₅ groups"}, {"frequency_cm-1": 231, "symmetry": "Ag", "relative_intensity": null, "raman_active": true, "kinetic_energy": "O 84%", "motion": "bends NbO₅ groups"}, {"frequency_cm-1": 238, "symmetry": "Bg", "relative_intensity": null, "raman_active": true, "kinetic_energy": "O 78%, Li 21%", "motion": "turns NbO₅ groups"}, {"frequency_cm-1": 242, "symmetry": "Bu (⊥ b)", "relative_intensity": 10, "raman_active": false, "kinetic_energy": "Li 61%, O 35%"}, {"frequency_cm-1": 244, "symmetry": "Au (∥ b)", "relative_intensity": 14, "raman_active": false, "kinetic_energy": "Li 55%, O 42%"}, {"frequency_cm-1": 257, "symmetry": "Bu (⊥ b)", "relative_intensity": 50, "raman_active": false, "kinetic_energy": "Li 36%, O 33%, Nb 31%"}, {"frequency_cm-1": 262, "symmetry": "Au (∥ b)", "relative_intensity": 9, "raman_active": false, "kinetic_energy": "O 51%, Li 45%"}, {"frequency_cm-1": 265, "symmetry": "Bg", "relative_intensity": null, "raman_active": true, "kinetic_energy": "Li 71%, O 26%"}, {"frequency_cm-1": 298, "symmetry": "Bg", "relative_intensity": null, "raman_active": true, "kinetic_energy": "Li 60%, O 37%"}, {"frequency_cm-1": 303, "symmetry": "Bu (⊥ b)", "relative_intensity": 26, "raman_active": false, "kinetic_energy": "O 60%, Li 22%, Nb 19%", "motion": "bends NbO₅ groups"}, {"frequency_cm-1": 312, "symmetry": "Bg", "relative_intensity": null, "raman_active": true, "kinetic_energy": "O 55%, Li 44%"}, {"frequency_cm-1": 317, "symmetry": "Ag", "relative_intensity": null, "raman_active": true, "kinetic_energy": "Li 97%"}, {"frequency_cm-1": 318, "symmetry": "Au (∥ b)", "relative_intensity": 0, "raman_active": false, "kinetic_energy": "Li 40%, O 36%, Nb 24%", "motion": "bends NbO₅ groups"}, {"frequency_cm-1": 318, "symmetry": "Bu (⊥ b)", "relative_intensity": 21, "raman_active": false, "kinetic_energy": "O 53%, Li 43%"}, {"frequency_cm-1": 331, "symmetry": "Ag", "relative_intensity": null, "raman_active": true, "kinetic_energy": "Li 67%, O 30%"}, {"frequency_cm-1": 332, "symmetry": "Bu (⊥ b)", "relative_intensity": 0, "raman_active": false, "kinetic_energy": "Li 69%, O 19%"}, {"frequency_cm-1": 340, "symmetry": "Bg", "relative_intensity": null, "raman_active": true, "kinetic_energy": "O 64%, Li 25%", "motion": "bends NbO₅ groups"}, {"frequency_cm-1": 352, "symmetry": "Au (∥ b)", "relative_intensity": 9, "raman_active": false, "kinetic_energy": "Li 81%, O 18%"}, {"frequency_cm-1": 368, "symmetry": "Au (∥ b)", "relative_intensity": 40, "raman_active": false, "kinetic_energy": "Li 52%, O 46%"}, {"frequency_cm-1": 368, "symmetry": "Bg", "relative_intensity": null, "raman_active": true, "kinetic_energy": "Li 63%, O 37%"}, {"frequency_cm-1": 368, "symmetry": "Ag", "relative_intensity": null, "raman_active": true, "kinetic_energy": "Li 54%, O 40%"}, {"frequency_cm-1": 382, "symmetry": "Bu (⊥ b)", "relative_intensity": 62, "raman_active": false, "kinetic_energy": "Li 79%, O 21%"}, {"frequency_cm-1": 386, "symmetry": "Ag", "relative_intensity": null, "raman_active": true, "kinetic_energy": "Li 80%, O 20%"}, {"frequency_cm-1": 387, "symmetry": "Bu (⊥ b)", "relative_intensity": 49, "raman_active": false, "kinetic_energy": "Li 60%, O 39%"}, {"frequency_cm-1": 389, "symmetry": "Bg", "relative_intensity": null, "raman_active": true, "kinetic_energy": "Li 73%, O 25%"}, {"frequency_cm-1": 399, "symmetry": "Ag", "relative_intensity": null, "raman_active": true, "kinetic_energy": "Li 89%"}, {"frequency_cm-1": 401, "symmetry": "Bu (⊥ b)", "relative_intensity": 22, "raman_active": false, "kinetic_energy": "O 52%, Li 43%"}, {"frequency_cm-1": 401, "symmetry": "Bg", "relative_intensity": null, "raman_active": true, "kinetic_energy": "Li 51%, O 49%"}, {"frequency_cm-1": 408, "symmetry": "Au (∥ b)", "relative_intensity": 58, "raman_active": false, "kinetic_energy": "Li 77%, O 23%"}, {"frequency_cm-1": 424, "symmetry": "Bg", "relative_intensity": null, "raman_active": true, "kinetic_energy": "Li 66%, O 29%"}, {"frequency_cm-1": 428, "symmetry": "Au (∥ b)", "relative_intensity": 3, "raman_active": false, "kinetic_energy": "Li 63%, O 35%"}, {"frequency_cm-1": 430, "symmetry": "Bu (⊥ b)", "relative_intensity": 49, "raman_active": false, "kinetic_energy": "O 66%, Li 34%", "motion": "bends NbO₅ groups"}, {"frequency_cm-1": 449, "symmetry": "Au (∥ b)", "relative_intensity": 0, "raman_active": false, "kinetic_energy": "Li 70%, O 30%"}, {"frequency_cm-1": 461, "symmetry": "Bu (⊥ b)", "relative_intensity": 48, "raman_active": false, "kinetic_energy": "Li 89%"}, {"frequency_cm-1": 463, "symmetry": "Ag", "relative_intensity": null, "raman_active": true, "kinetic_energy": "Li 58%, O 42%"}, {"frequency_cm-1": 468, "symmetry": "Bg", "relative_intensity": null, "raman_active": true, "kinetic_energy": "Li 68%, O 27%"}, {"frequency_cm-1": 478, "symmetry": "Bg", "relative_intensity": null, "raman_active": true, "kinetic_energy": "Li 55%, O 41%"}, {"frequency_cm-1": 484, "symmetry": "Ag", "relative_intensity": null, "raman_active": true, "kinetic_energy": "Li 63%, O 34%"}, {"frequency_cm-1": 500, "symmetry": "Au (∥ b)", "relative_intensity": 6, "raman_active": false, "kinetic_energy": "Li 84%, O 16%"}, {"frequency_cm-1": 503, "symmetry": "Ag", "relative_intensity": null, "raman_active": true, "kinetic_energy": "Li 70%, O 29%"}, {"frequency_cm-1": 504, "symmetry": "Bg", "relative_intensity": null, "raman_active": true, "kinetic_energy": "Li 92%"}, {"frequency_cm-1": 509, "symmetry": "Bu (⊥ b)", "relative_intensity": 34, "raman_active": false, "kinetic_energy": "O 75%, Li 25%"}, {"frequency_cm-1": 520, "symmetry": "Bu (⊥ b)", "relative_intensity": 73, "raman_active": false, "kinetic_energy": "Li 86%"}, {"frequency_cm-1": 523, "symmetry": "Ag", "relative_intensity": null, "raman_active": true, "kinetic_energy": "O 57%, Li 43%"}, {"frequency_cm-1": 531, "symmetry": "Bg", "relative_intensity": null, "raman_active": true, "kinetic_energy": "O 55%, Li 45%"}, {"frequency_cm-1": 552, "symmetry": "Au (∥ b)", "relative_intensity": 7, "raman_active": false, "kinetic_energy": "O 81%, Li 18%", "motion": "stretches Nb–O antisymmetrically"}, {"frequency_cm-1": 591, "symmetry": "Bu (⊥ b)", "relative_intensity": 13, "raman_active": false, "kinetic_energy": "Li 62%, O 28%"}, {"frequency_cm-1": 595, "symmetry": "Ag", "relative_intensity": null, "raman_active": true, "kinetic_energy": "O 67%, Li 33%", "motion": "stretches Nb–O antisymmetrically"}, {"frequency_cm-1": 613, "symmetry": "Bg", "relative_intensity": null, "raman_active": true, "kinetic_energy": "O 47%, Li 40%", "motion": "stretches Nb–O antisymmetrically"}, {"frequency_cm-1": 614, "symmetry": "Au (∥ b)", "relative_intensity": 9, "raman_active": false, "kinetic_energy": "O 52%, Li 42%"}, {"frequency_cm-1": 661, "symmetry": "Bu (⊥ b)", "relative_intensity": 100, "raman_active": false, "kinetic_energy": "O 74%, Nb 20%", "motion": "stretches Nb–O antisymmetrically"}, {"frequency_cm-1": 719, "symmetry": "Ag", "relative_intensity": null, "raman_active": true, "kinetic_energy": "O 80%, Nb 17%", "motion": "stretches Nb–O antisymmetrically"}, {"frequency_cm-1": 749, "symmetry": "Au (∥ b)", "relative_intensity": 59, "raman_active": false, "kinetic_energy": "O 72%", "motion": "stretches Nb–O antisymmetrically"}, {"frequency_cm-1": 784, "symmetry": "Bg", "relative_intensity": null, "raman_active": true, "kinetic_energy": "O 77%, Nb 16%", "motion": "stretches Nb–O antisymmetrically"}, {"frequency_cm-1": 804, "symmetry": "Au (∥ b)", "relative_intensity": 3, "raman_active": false, "kinetic_energy": "O 94%", "motion": "stretches Nb–O symmetrically"}, {"frequency_cm-1": 811, "symmetry": "Ag", "relative_intensity": null, "raman_active": true, "kinetic_energy": "O 98%", "motion": "stretches Nb–O"}]}, "ground_state": {"method": "r²SCAN", "program": "dft", "energy_above_hull_meV_per_atom": 32, "magnetic_order": "none"}, "notes_on_the_results": {"notes": ["The Born charges, as means over directions and each element's atoms, are 1.06 for Li, 4.45 for Nb and −1.95 for O. A line's dipole needn't follow from the mean Born charges, since their principal values run from 0.65 to 1.41 for Li, from 3.34 to 5.54 for Nb and from −3.20 to −1.07 for O.", "The remaining notes are on the crystal's structure and ground state.", "Another structure of this formula, one from the Materials Project in space group C2/m, lies 22 meV per atom below the crystal."]}, "run_times": {"this_property": ["r²SCAN DFPT Γ-point phonons, permittivity and Born charges with their ground state (22 atoms, 45 k-points, further k-points of its own for the field's response): 39 s on 16 vCPUs (AMD EPYC)."]}}